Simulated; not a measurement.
{"material": "amorphous Sc₀.₆Zr₀.₄O₁.₇ on monolayer WSe₂", "family": "amorphous insulators on monolayer channels", "design": {"channel": "WSe2", "host": "Sc", "guest": "Zr", "share": 0.4, "nitrogen": 0}, "what": "one periodic stack of amorphous Sc₀.₆Zr₀.₄O₁.₇ and monolayer WSe₂, with two interfaces", "formula": "Sc28W12Zr19H8O84Se24", "method": "A stack is periodic, with one perfect trigonal prismatic sheet of 12 formula units between the two faces of a film of the insulator. The film was melted and quenched alone by the learned potential PET-MAD, with every mass set to 25 u, and four hydrogens on each face, which extra anions balance (two H₂O in an oxide). Restraints kept it within 21 Å, the anions apart, and each hydrogen on an anion near its face. That potential, with D3's dispersion, laid the sheet on the film and set the stack's height. Then r²SCAN+rVV10 relaxed its atoms for up to about eight steps at Γ, and r²SCAN at one other k-point lined up the sheet and the film's middle by the potentials at their atoms. The insulator's edges are medians over 6 cells of the glass alone, which PET-MAD quenched and r²SCAN relaxed. They are from PBE0 with 1/ε∞ of exact exchange, in one snapshot of PET-MAD's zero-point and 300 K vibrations. The sheet is cut from the 2H crystal, as r²SCAN+rVV10 relaxes that. Its edges are the free sheet's in HSE06, each moved as spin–orbit coupling moves r²SCAN's. The code is our DFT code, but for the crystal, the spin–orbit shifts and the glass's ε∞, which are VASP's.", "check_against_measurements": {"summary": "This method failed its check, against 20 barriers for holes by photoemission on MoS₂ and WS₂ of one or more layers. A change of insulator was 1.31 eV off (root mean square), where 0.5 was allowed and predicting no change gives 1.28. The values were 1.0 eV off, and the worst, one each of TiO₂ and ZnO, 2.5 eV. Three changes of channel on silica were 0.95 eV off, against 0.57. Six conduction edges by internal photoemission were from 0.4 eV too low to 1.4 eV too high. These figures are from before hydrogen was tethered to the anions in the melt. The channel's gap, which the barrier for electrons subtracts, is unchecked, as are the density, the permittivity and the bonds.", "properties": {}}, "caveats": ["The barriers rest on the dipoles of the film's faces, which the potential and the assumed amount of hydrogen set, and the standard errors leave that out. The potential feels no long-range field, and nothing keeps a film unpolarised. So a stack's barriers are for the film's middle, between faces whose own can differ by 2 eV. An insulator that is grown on a sheet may meet it quite differently, and its screening of the sheet's gap isn't included.", "A stack has a gap if r²SCAN gives it over 0.3 eV at its one k-point. The others are averaged in, and the mean is unsound if they are the majority.", "By our own rule, a cell is partly crystallised if its cations' strongest Bragg peak is over half a perfect crystal's. Glassy ones have 0.15 to 0.4 of it, and some lie between.", "The hybrid's gaps of these glasses can miss those of real films by about 2 eV either way. Silica's is 9.9 eV against a measured 8.9 (Afanas'ev and Stesmans, 2000).", "The quick quench leaves defects in some films, such as molecules of water, or silicon with under four anions."], "this_stack": {"electron_barrier_ev": 1.746, "hole_barrier_ev": 2.128, "r2scan_gap_at_one_k_point_ev": 2.29}, "mean_of_all_stacks": {"electron_barrier_ev": 1.567, "hole_barrier_ev": 2.307, "percent_with_a_gap": 100.0}, "partly_crystallised": false, "strongest_bragg_peak_of_the_cations": 0.205, "closest_pair_across_without_hydrogen": {"atoms": "Se–O", "angstrom": 3.08}, "hydrogens_on_no_anion": 0, "oxygens_with_two_or_more_hydrogens": 0, "quench_ps": 14.4, "structure_from_learned_potential": {"lattice_angstrom": [[11.424, 0.0, 0.0], [-5.712, 9.894, 0.0], [0.0, 0.0, 25.354]], "sites_fractional": [["W", 0.1695, 0.676, 0.0675], ["Se", 0.8387, 0.3444, 0.0023], ["Se", 0.8379, 0.3441, 0.1341], ["W", 0.3384, 0.0127, 0.0673], ["Se", 0.0038, 0.6773, 0.0022], ["Se", 0.0052, 0.6777, 0.1336], ["W", 0.1712, 0.1775, 0.0691], ["Se", 0.8377, 0.8441, 0.0031], ["Se", 0.8394, 0.845, 0.1341], ["W", 0.3391, 0.5121, 0.0695], ["Se", 0.0055, 0.1776, 0.0029], ["Se", 0.0045, 0.1779, 0.1345], ["W", 0.5072, 0.8448, 0.068], ["Se", 0.1721, 0.5097, 0.0032], ["Se", 0.1704, 0.5114, 0.1341], ["W", 0.506, 0.3445, 0.0692], ["Se", 0.1712, 0.0124, 0.0023], ["Se", 0.1721, 0.0103, 0.1338], ["W", 0.6722, 0.6778, 0.0692], ["Se", 0.3392, 0.3457, 0.0051], ["Se", 0.3384, 0.3444, 0.1349], ["W", 0.8384, 0.0114, 0.0687], ["Se", 0.5061, 0.6771, 0.0037], ["Se", 0.5057, 0.6793, 0.1347], ["W", 0.672, 0.1779, 0.0681], ["Se", 0.3389, 0.8441, 0.0023], ["Se", 0.3375, 0.844, 0.1309], ["W", 0.8383, 0.5107, 0.0683], ["Se", 0.5058, 0.1794, 0.0024], ["Se", 0.5046, 0.1762, 0.1339], ["W", 0.0052, 0.8444, 0.0681], ["Se", 0.6712, 0.5111, 0.0033], ["Se", 0.6726, 0.5111, 0.1347], ["W", 0.004, 0.3437, 0.0685], ["Se", 0.6728, 0.0114, 0.0024], ["Se", 0.6715, 0.0114, 0.1341], ["O", 0.2049, 0.945, 0.4342], ["Sc", 0.1424, 0.1931, 0.8432], ["Zr", 0.9457, 0.4998, 0.3684], ["O", 0.7967, 0.9416, 0.6172], ["Zr", 0.9149, 0.3938, 0.5078], ["Sc", 0.587, 0.5431, 0.6129], ["Sc", 0.9089, 0.8744, 0.4331], ["Zr", 0.4558, 0.2937, 0.8356], ["Sc", 0.1808, 0.0662, 0.4973], ["Sc", 0.6148, 0.6005, 0.7445], ["O", 0.9925, 0.8732, 0.6131], ["O", 0.0238, 0.5195, 0.7471], ["O", 0.9406, 0.3243, 0.3514], ["O", 0.846, 0.4268, 0.4353], ["O", 0.9519, 0.2586, 0.7336], ["O", 0.9247, 0.2495, 0.4562], ["O", 0.2095, 0.4141, 0.4115], ["O", 0.4535, 0.7915, 0.6976], ["Sc", 0.551, 0.6546, 0.4976], ["O", 0.9198, 0.5963, 0.5122], ["O", 0.6013, 0.0188, 0.6478], ["O", 0.7113, 0.2595, 0.7149], ["O", 0.8269, 0.6955, 0.737], ["O", 0.3664, 0.0752, 0.5139], ["Sc", 0.8621, 0.8377, 0.679], ["O", 0.9276, 0.7005, 0.4154], ["O", 0.9635, 0.0517, 0.8146], ["O", 0.5197, 0.1899, 0.4327], ["O", 0.3884, 0.7654, 0.5953], ["O", 0.0165, 0.8682, 0.5035], ["O", 0.0873, 0.1516, 0.333], ["O", 0.3241, 0.278, 0.4793], ["O", 0.8628, 0.2359, 0.6364], ["O", 0.1786, 0.5215, 0.6585], ["Sc", 0.7463, 0.0602, 0.484], ["Sc", 0.8906, 0.9765, 0.3189], ["Sc", 0.8502, 0.6967, 0.3348], ["O", 0.5698, 0.2625, 0.6171], ["O", 0.319, 0.3019, 0.89], ["O", 0.8569, 0.1165, 0.28], ["O", 0.7042, 0.3321, 0.5233], ["O", 0.4031, 0.5508, 0.7352], ["Zr", 0.2035, 0.5728, 0.5741], ["O", 0.8478, 0.0377, 0.39], ["Sc", 0.3856, 0.4071, 0.4162], ["Zr", 0.6834, 0.2359, 0.7987], ["O", 0.0917, 0.0943, 0.4319], ["O", 0.833, 0.2024, 0.5438], ["O", 0.9603, 0.6095, 0.6669], ["O", 0.3417, 0.5599, 0.5153], ["Zr", 0.9764, 0.1642, 0.584], ["O", 0.6098, 0.7225, 0.5709], ["O", 0.5137, 0.4851, 0.8163], ["Sc", 0.7631, 0.9377, 0.7976], ["O", 0.2422, 0.5772, 0.7994], ["Zr", 0.1928, 0.067, 0.3681], ["O", 0.5754, 0.4333, 0.4368], ["O", 0.5768, 0.3249, 0.7708], ["Zr", 0.7703, 0.1218, 0.7008], ["O", 0.5736, 0.222, 0.8614], ["Sc", 0.6762, 0.1809, 0.5886], ["O", 0.7847, 0.6468, 0.5952], ["O", 0.1213, 0.6328, 0.4041], ["Zr", 0.3662, 0.9133, 0.5566], ["Sc", 0.3006, 0.3685, 0.548], ["O", 0.3718, 0.4657, 0.6166], ["O", 0.6362, 0.8533, 0.4715], ["O", 0.162, 0.747, 0.558], ["Sc", 0.2747, 0.6396, 0.7238], ["O", 0.9889, 0.4856, 0.5869], ["O", 0.3474, 0.0177, 0.353], ["O", 0.6238, 0.0353, 0.4159], ["O", 0.6324, 0.937, 0.32], ["O", 0.8292, 0.8019, 0.2715], ["Sc", 0.035, 0.1266, 0.7345], ["O", 0.8246, 0.9734, 0.7222], ["Sc", 0.391, 0.9236, 0.6814], ["O", 0.424, 0.065, 0.7324], ["Zr", 0.8368, 0.8315, 0.5567], ["O", 0.8948, 0.0173, 0.5196], ["Sc", 0.1704, 0.0531, 0.6379], ["O", 0.3122, 0.9817, 0.6209], ["Zr", 0.5791, 0.822, 0.6335], ["O", 0.0614, 0.1594, 0.6551], ["O", 0.7505, 0.7836, 0.3736], ["O", 0.2772, 0.134, 0.8133], ["O", 0.1762, 0.2933, 0.7735], ["O", 0.54, 0.4465, 0.6866], ["O", 0.0112, 0.9017, 0.3515], ["O", 0.7539, 0.4885, 0.3491], ["O", 0.9928, 0.6459, 0.3065], ["O", 0.0848, 0.3299, 0.8703], ["O", 0.3185, 0.8149, 0.4787], ["O", 0.1149, 0.3551, 0.5607], ["O", 0.3768, 0.2758, 0.3626], ["O", 0.6156, 0.75, 0.7988], ["Sc", 0.7739, 0.5558, 0.4584], ["Zr", 0.0065, 0.6857, 0.7434], ["O", 0.1164, 0.5493, 0.4953], ["Sc", 0.2228, 0.9757, 0.7639], ["O", 0.4666, 0.6265, 0.4195], ["Sc", 0.755, 0.1381, 0.3472], ["Sc", 0.3246, 0.3914, 0.6885], ["Zr", 0.5163, 0.2842, 0.5021], ["O", 0.3167, 0.2075, 0.6844], ["O", 0.169, 0.1508, 0.5665], ["O", 0.4106, 0.8282, 0.3783], ["Sc", 0.066, 0.3971, 0.7943], ["O", 0.6053, 0.1687, 0.3222], ["Sc", 0.9758, 0.4362, 0.6699], ["O", 0.3546, 0.8707, 0.2527], ["Sc", 0.5707, 0.3054, 0.368], ["Sc", 0.4241, 0.5974, 0.8194], ["O", 0.0926, 0.8162, 0.801], ["Zr", 0.0942, 0.7343, 0.4727], ["Sc", 0.969, 0.6619, 0.5929], ["O", 0.6915, 0.0655, 0.7833], ["O", 0.5703, 0.023, 0.537], ["O", 0.521, 0.453, 0.5388], ["Zr", 0.6011, 0.8355, 0.3936], ["Zr", 0.4074, 0.9834, 0.4296], ["O", 0.6466, 0.7124, 0.6737], ["Zr", 0.4654, 0.9591, 0.3132], ["O", 0.3695, 0.554, 0.8959], ["O", 0.7566, 0.7174, 0.4855], ["O", 0.8722, 0.3567, 0.8308], ["Zr", 0.0368, 0.2369, 0.3991], ["Sc", 0.2725, 0.6074, 0.4411], ["O", 0.0748, 0.9643, 0.7128], ["O", 0.2153, 0.7941, 0.7173], ["Zr", 0.5171, 0.2551, 0.6922], ["H", 0.3344, 0.848, 0.2158], ["H", 0.0855, 0.7176, 0.3044], ["H", 0.8249, 0.7954, 0.2336], ["H", 0.9403, 0.1993, 0.2736], ["H", 0.3382, 0.3931, 0.9009], ["H", 0.88, 0.35, 0.8685], ["H", 0.3289, 0.5962, 0.9156], ["H", 0.1606, 0.4042, 0.8882]]}, "structure_after_r2scan": {"lattice_angstrom": [[11.424, 0.0, 0.0], [-5.712, 9.894, 0.0], [0.0, 0.0, 25.354]], "sites_fractional": [["W", 0.1526, 0.7398, 0.0683], ["Se", 0.821, 0.4075, 0.0032], ["Se", 0.8203, 0.4073, 0.1347], ["W", 0.3206, 0.0763, 0.068], ["Se", 0.9866, 0.7406, 0.0026], ["Se", 0.9874, 0.7411, 0.1348], ["W", 0.1529, 0.24, 0.0697], ["Se", 0.8203, 0.9078, 0.0034], ["Se", 0.8212, 0.9082, 0.1347], ["W", 0.3209, 0.575, 0.0698], ["Se", 0.9871, 0.2407, 0.0035], ["Se", 0.9868, 0.2411, 0.1355], ["W", 0.4886, 0.9083, 0.0688], ["Se", 0.1545, 0.5734, 0.003], ["Se", 0.1538, 0.5751, 0.1352], ["W", 0.4879, 0.4076, 0.0696], ["Se", 0.1532, 0.0753, 0.0024], ["Se", 0.1543, 0.0736, 0.1349], ["W", 0.6538, 0.7405, 0.0693], ["Se", 0.32, 0.407, 0.0051], ["Se", 0.3206, 0.4074, 0.1355], ["W", 0.8204, 0.075, 0.0693], ["Se", 0.4876, 0.7409, 0.0036], ["Se", 0.4882, 0.7421, 0.1353], ["W", 0.6535, 0.2405, 0.0688], ["Se", 0.3209, 0.9079, 0.0027], ["Se", 0.3196, 0.9088, 0.1324], ["W", 0.8207, 0.5746, 0.0689], ["Se", 0.4882, 0.2428, 0.0025], ["Se", 0.4871, 0.24, 0.1348], ["W", 0.988, 0.9077, 0.0687], ["Se", 0.6533, 0.574, 0.0032], ["Se", 0.6547, 0.5745, 0.1353], ["W", 0.9879, 0.4076, 0.0692], ["Se", 0.6546, 0.0746, 0.0028], ["Se", 0.6538, 0.0748, 0.1353], ["O", 0.2087, 0.929, 0.4334], ["Sc", 0.1557, 0.185, 0.8414], ["Zr", 0.9467, 0.4798, 0.3682], ["O", 0.8024, 0.9262, 0.6162], ["Zr", 0.9159, 0.3758, 0.5075], ["Sc", 0.5904, 0.5248, 0.6132], ["Sc", 0.9089, 0.8585, 0.4325], ["Zr", 0.4663, 0.2821, 0.8392], ["Sc", 0.1836, 0.0489, 0.4968], ["Sc", 0.6226, 0.5908, 0.7447], ["O", 0.9975, 0.8574, 0.612], ["O", 0.0271, 0.5055, 0.7469], ["O", 0.9405, 0.3039, 0.3517], ["O", 0.8473, 0.4092, 0.4351], ["O", 0.959, 0.2445, 0.7333], ["O", 0.9228, 0.2289, 0.4552], ["O", 0.2097, 0.3921, 0.4117], ["O", 0.4602, 0.7779, 0.6969], ["Sc", 0.5526, 0.6379, 0.4978], ["O", 0.9218, 0.5783, 0.5118], ["O", 0.6085, 0.0044, 0.6482], ["O", 0.7201, 0.2463, 0.7176], ["O", 0.8341, 0.6838, 0.7366], ["O", 0.3693, 0.059, 0.5144], ["Sc", 0.8684, 0.8233, 0.6782], ["O", 0.9277, 0.6813, 0.4152], ["O", 0.976, 0.0432, 0.8138], ["O", 0.5185, 0.1685, 0.4305], ["O", 0.3918, 0.7495, 0.5952], ["O", 0.0185, 0.8508, 0.5024], ["O", 0.0865, 0.1306, 0.3325], ["O", 0.3263, 0.2603, 0.4789], ["O", 0.8664, 0.219, 0.637], ["O", 0.1812, 0.508, 0.658], ["Sc", 0.7459, 0.0413, 0.4847], ["Sc", 0.8899, 0.9553, 0.3175], ["Sc", 0.8505, 0.6757, 0.3352], ["O", 0.5838, 0.2516, 0.6211], ["O", 0.3266, 0.2873, 0.8927], ["O", 0.8602, 0.0992, 0.2808], ["O", 0.704, 0.3113, 0.5227], ["O", 0.4118, 0.5409, 0.7352], ["Zr", 0.2047, 0.5548, 0.5746], ["O", 0.849, 0.0139, 0.3899], ["Sc", 0.3876, 0.3885, 0.4154], ["Zr", 0.6924, 0.2213, 0.8012], ["O", 0.093, 0.0756, 0.4316], ["O", 0.8369, 0.1858, 0.544], ["O", 0.965, 0.5953, 0.6665], ["O", 0.3432, 0.5408, 0.5159], ["Zr", 0.979, 0.1465, 0.5841], ["O", 0.6126, 0.705, 0.5708], ["O", 0.5169, 0.4695, 0.8161], ["Sc", 0.7739, 0.9251, 0.7983], ["O", 0.2488, 0.5648, 0.798], ["Zr", 0.1932, 0.0466, 0.3671], ["O", 0.5773, 0.4136, 0.4356], ["O", 0.5833, 0.3077, 0.7736], ["Zr", 0.7746, 0.1068, 0.702], ["O", 0.585, 0.2101, 0.8644], ["Sc", 0.6809, 0.1647, 0.5892], ["O", 0.7882, 0.631, 0.5951], ["O", 0.1228, 0.6135, 0.4042], ["Zr", 0.3685, 0.8949, 0.555], ["Sc", 0.3041, 0.3508, 0.5489], ["O", 0.3756, 0.4455, 0.618], ["O", 0.6383, 0.8345, 0.4709], ["O", 0.1648, 0.7301, 0.557], ["Sc", 0.2813, 0.6263, 0.7226], ["O", 0.9899, 0.4678, 0.5867], ["O", 0.3434, 0.9931, 0.3493], ["O", 0.6264, 0.016, 0.4158], ["O", 0.6354, 0.9187, 0.3197], ["O", 0.8331, 0.78, 0.2705], ["Sc", 0.0414, 0.113, 0.7335], ["O", 0.8313, 0.9595, 0.7225], ["Sc", 0.3973, 0.909, 0.6802], ["O", 0.4316, 0.0487, 0.7325], ["Zr", 0.8406, 0.815, 0.556], ["O", 0.8968, 0.9996, 0.5185], ["Sc", 0.177, 0.0371, 0.6373], ["O", 0.3177, 0.9663, 0.6199], ["Zr", 0.5845, 0.8071, 0.633], ["O", 0.0647, 0.1408, 0.6544], ["O", 0.7485, 0.7612, 0.3725], ["O", 0.2897, 0.1242, 0.8137], ["O", 0.1879, 0.2823, 0.77], ["O", 0.5461, 0.4323, 0.6888], ["O", 0.0103, 0.8823, 0.3523], ["O", 0.7555, 0.4675, 0.348], ["O", 0.9964, 0.628, 0.307], ["O", 0.1033, 0.3239, 0.8681], ["O", 0.3214, 0.7974, 0.477], ["O", 0.1186, 0.3383, 0.5615], ["O", 0.3775, 0.2563, 0.362], ["O", 0.6241, 0.7374, 0.7988], ["Sc", 0.7752, 0.5386, 0.4591], ["Zr", 0.0145, 0.6746, 0.7427], ["O", 0.1175, 0.5305, 0.4952], ["Sc", 0.2322, 0.9644, 0.7639], ["O", 0.4669, 0.6083, 0.4195], ["Sc", 0.755, 0.1184, 0.3478], ["Sc", 0.333, 0.375, 0.6917], ["Zr", 0.517, 0.2647, 0.4997], ["O", 0.3232, 0.19, 0.6849], ["O", 0.1723, 0.1341, 0.566], ["O", 0.4137, 0.8121, 0.376], ["Sc", 0.0728, 0.3849, 0.7932], ["O", 0.6042, 0.1462, 0.3222], ["Sc", 0.9777, 0.4203, 0.6701], ["O", 0.3623, 0.8416, 0.2486], ["Sc", 0.5717, 0.287, 0.3664], ["Sc", 0.4307, 0.5855, 0.8188], ["O", 0.1007, 0.8045, 0.8006], ["Zr", 0.096, 0.7168, 0.4716], ["Sc", 0.9723, 0.6452, 0.5925], ["O", 0.7013, 0.0513, 0.785], ["O", 0.5746, 0.0045, 0.5375], ["O", 0.5246, 0.4354, 0.5384], ["Zr", 0.6027, 0.8159, 0.393], ["Zr", 0.4082, 0.9623, 0.4262], ["O", 0.6521, 0.6977, 0.6732], ["Zr", 0.4666, 0.9379, 0.3102], ["O", 0.3703, 0.5389, 0.8951], ["O", 0.7583, 0.6998, 0.4851], ["O", 0.8824, 0.3419, 0.8323], ["Zr", 0.0368, 0.2156, 0.3989], ["Sc", 0.2706, 0.5835, 0.4416], ["O", 0.0813, 0.9493, 0.7121], ["O", 0.2215, 0.78, 0.7164], ["Zr", 0.5251, 0.2414, 0.6951], ["H", 0.325, 0.8464, 0.2149], ["H", 0.0908, 0.6955, 0.3051], ["H", 0.8725, 0.7798, 0.237], ["H", 0.9436, 0.1827, 0.2751], ["H", 0.343, 0.3774, 0.9039], ["H", 0.895, 0.339, 0.8699], ["H", 0.3467, 0.5915, 0.9176], ["H", 0.183, 0.4009, 0.8838]]}, "definitions": "The barrier for holes is the channel's valence edge less the insulator's, and that for electrons is the insulator's conduction edge less the channel's. By our own rule, the glass's valence edge passes over one filled level for every 20 anions, which in oxides usually puts it 0.2 to 0.7 eV under the highest, and with nitrogen can put it further. Its conduction edge passes over up to as many empty levels that are spread over fewer than ten atoms.", "run_times": ["r²SCAN and HSE06 on the channel in our DFT code, 2 runs (3 to 12 atoms): 24 to 45 s each on 16 vCPUs (AMD EPYC, Intel Xeon).", "melt, quench and vibrations of the glass with PET-MAD, 6 runs (108 atoms): 1,836 to 2,384 s each on 4 vCPUs (AMD EPYC).", "r²SCAN relaxation of the glass in our DFT code, 6 runs (108 atoms): 117 to 609 s each on 16 vCPUs (AMD EPYC, Intel Xeon).", "levels of the glass in our DFT code, once with HSE06 and twice with dielectric-dependent PBE0, 6 runs (108 atoms): 247 to 283 s each on 16 vCPUs (AMD EPYC).", "melt and quench of the film with PET-MAD, 16 runs (139 atoms): 2,027 to 5,339 s each on 4 vCPUs (AMD EPYC).", "relaxation of the sheet on the film with PET-MAD and D3, 16 runs (175 atoms): 503 to 1,194 s each on 4 vCPUs (AMD EPYC).", "r²SCAN+rVV10 relaxation of the stack in our DFT code, 16 runs (175 atoms): 86 to 347 s each on 16 vCPUs (AMD EPYC)."]}